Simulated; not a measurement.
{"material": "amorphous SiO₂/largely crystalline HfO₂ with an oxide layer of Pm", "family": "dipole layers between amorphous silica and largely crystalline hafnia", "design": {"dopant": "Pm", "codopant": null, "share": 50}, "added_cations_1e14_per_cm2": {"Pm": 7.26}, "method": "Learned potentials made this structure. NEP89 quenched the two films, and PET-MAD relaxed them, and then, with every mass set to 25 u, melted the middle of the stack at 5000 K, held it at 3200 K for 4.5 ps, cooled it to 1400 K in 9 ps and then to 100 K, and relaxed it. r²SCAN in our DFT code at 500 eV (PAW, Γ point, dipole correction) then relaxed it for up to 12 steps, towards 0.12 eV/Å. Atoms tagged 0 stayed where the potentials put them, and those tagged 2 moved as one body. The undoped stacks' and crystalline oxides' values were calculated beforehand in our DFT code, with the same PAW files. A threshold shift is the vacuum step of a blank, which is the same stack with a layer of HfO₂, less this stack's. The learned potential is poor for open 4f shells, so it melted La in place of Pm, and only the DFT relaxation tells the two apart. There Pm is trivalent, with its 4f electrons held in the core, so their levels are left out of the gap.", "check_against_measurements": "This method missed its check: for six elements, differences between mean shifts were 0.32 V off, where 0.25 was allowed and predicting no change gives 0.44. That supports a large change's direction, and not its size. The other quantities are unchecked. No measured shift was compared for Pm.", "limits": "There is no silicon channel, gate metal or fixed charge, and the layer was put at the interface by hand. The potentials have no explicit long-range electrostatics. PET-MAD's energies favour large dipoles more than r²SCAN's do, so it probably exaggerates differences between layers. The slab's free faces can set its gap. The melt's height is fixed by an assumed volume for each oxide, which the added thickness mostly repeats.", "note": "This is one small glass. Its step scatters from glass to glass by 0.6 to 1.2 V, depending on the layer, so only the mean of many is a prediction. A state's shares are as our DFT code divides it among the atoms, and another division would give other shares.", "caution": "Some of these results are doubtful; see the notes after them.", "zero_of_the_shifts": "The blank only adds HfO₂ to HfO₂, which should shift nothing, yet its vacuum step lies 0.26 ± 0.05 V from that of the stack with no layer, for an unknown cause. So the zero of these shifts is unsure by about that much, and those from the blank were mostly more negative than the measured ones.", "threshold_shift_of_all_cells_V": {"mean": -0.532, "standard_error": 0.08, "cells": 127, "mean_from_the_stack_with_no_layer": -0.267}, "r2SCAN": {"vacuum_step_hafnia_less_silica_eV": -1.477, "slab_gap_eV": 3.693, "highest_filled_state_shares": {"O": 0.95, "Si": 0.04, "Hf": 0.0, "Pm": 0.02}, "lowest_empty_state_shares": {"O": 0.4, "Si": 0.0, "Hf": 0.6, "Pm": 0.0}, "threshold_shift_V": 0.509, "largest_force_left_eV_per_angstrom": 0.114, "dopants": {"Pm": {"effective_coordination_number": 4.7, "oxygen_bond_angstrom": 2.331, "share_of_its_oxygens_on_Si": 0.44, "share_of_its_oxygens_on_Hf": 0.63}}, "Si_O_Si_bridges": 40, "oxygens_on_one_Si": 16, "O_O_bonds": 0}, "structure_from_the_learned_potentials": {"cell_angstrom": [10.5, 10.5, 30.0], "elements": "O O O Si O O Si O O Si Si Si O O Si Si O Si O Si O Si Si Si O O Si O Si O O O Si Si O O Si O O Si O O Si O O O O O O O O O O Si O Si Si O O Si O O O O O O O O Si O O O O Hf Hf O O O O O O O O Hf Hf O O Hf O O O Hf O O O O Hf Hf O O O O Hf O Hf O O O Hf O Hf Hf O O O O O Hf Hf Hf O O O Hf Hf O O Hf O Hf O O O Hf O Hf O O O O Hf O Hf O O O O O Pm Pm Pm Pm Pm O O Pm O O O Pm O Pm O O", "tags": "01101111001111000100001000001101110101111011110100001100111001111000101021211221222121121211111111222211122221221211122112212211122222112112221111111111111111111111", "positions_angstrom": [[9.99, 1.163, 5.624], [6.574, 0.832, 11.296], [5.087, 7.703, 14.121], [6.334, 0.602, 7.414], [10.265, 8.307, 9.579], [2.798, 7.0, 15.194], [7.774, 3.938, 12.267], [0.342, 0.374, 9.972], [8.33, 4.993, 8.116], [7.31, 4.896, 9.38], [10.262, 1.825, 9.521], [3.716, 7.528, 9.596], [8.565, 9.799, 10.87], [9.214, 3.241, 12.586], [10.016, 8.405, 8.004], [2.273, 7.023, 7.234], [2.165, 5.665, 6.336], [3.555, 8.137, 14.24], [5.89, 4.426, 8.7], [10.462, 2.546, 6.413], [2.137, 4.033, 8.405], [7.879, 7.685, 6.19], [3.177, 1.722, 11.874], [8.198, 4.75, 6.499], [9.816, 9.944, 7.504], [5.176, 10.099, 6.862], [4.969, 8.501, 7.084], [7.59, 0.715, 6.395], [6.158, 1.418, 12.761], [7.194, 6.335, 10.071], [8.616, 7.689, 7.628], [2.464, 0.29, 11.962], [2.692, 4.621, 12.501], [10.144, 9.541, 10.587], [2.608, 6.528, 8.759], [7.62, 3.893, 10.637], [9.007, 10.452, 6.178], [3.162, 2.318, 10.354], [4.384, 6.812, 10.825], [7.666, 0.493, 10.174], [2.717, 8.273, 12.847], [3.49, 7.952, 6.639], [6.222, 9.306, 19.887], [0.549, 9.135, 11.871], [8.684, 1.704, 9.833], [5.078, 4.251, 18.62], [8.546, 9.016, 5.427], [4.098, 4.994, 13.099], [6.987, 0.029, 8.779], [0.841, 7.789, 7.283], [8.214, 6.169, 5.657], [1.482, 3.083, 6.052], [7.556, 1.539, 16.22], [7.318, 0.142, 15.435], [6.249, 7.796, 6.346], [5.566, 3.624, 7.301], [2.111, 3.535, 9.922], [6.401, 9.555, 16.267], [0.622, 2.952, 10.322], [2.477, 4.132, 6.82], [10.492, 2.224, 7.996], [2.36, 2.902, 12.729], [2.771, 8.773, 10.223], [10.196, 7.369, 15.16], [4.884, 9.498, 20.783], [5.664, 2.043, 7.614], [4.088, 3.887, 6.673], [4.992, 8.235, 8.672], [2.195, 9.221, 11.659], [6.736, 4.058, 6.253], [2.46, 4.76, 10.905], [9.41, 3.754, 6.069], [3.523, 0.452, 22.559], [8.71, 0.661, 20.374], [2.11, 5.709, 23.044], [6.935, 0.047, 19.159], [2.384, 9.106, 20.857], [8.731, 2.21, 24.524], [8.733, 9.206, 24.525], [8.148, 7.179, 18.538], [0.995, 0.459, 22.759], [6.246, 3.96, 22.759], [0.674, 9.21, 24.571], [6.422, 5.758, 18.839], [10.027, 0.458, 24.151], [0.293, 7.191, 19.836], [2.531, 5.776, 20.88], [2.112, 9.209, 23.045], [2.452, 3.897, 18.977], [8.732, 5.71, 24.526], [4.103, 0.218, 18.351], [8.685, 3.733, 20.408], [4.756, 2.135, 20.213], [9.114, 1.908, 18.858], [7.718, 4.169, 18.589], [6.107, 6.29, 16.881], [3.882, 7.485, 20.52], [0.336, 3.248, 13.632], [8.775, 7.453, 22.567], [3.481, 9.207, 24.518], [8.775, 0.454, 22.568], [0.673, 2.21, 24.572], [1.048, 5.837, 15.326], [2.383, 2.308, 20.96], [1.414, 5.674, 19.056], [6.247, 0.461, 22.759], [3.522, 3.956, 22.561], [0.994, 3.959, 22.756], [4.775, 7.459, 24.146], [1.222, 9.306, 17.184], [7.363, 9.21, 23.052], [2.11, 2.21, 23.044], [9.766, 9.469, 19.848], [5.921, 2.209, 24.573], [5.072, 5.835, 20.5], [7.429, 2.219, 20.94], [10.073, 2.131, 21.016], [4.774, 0.458, 24.145], [10.027, 3.958, 24.15], [0.895, 2.441, 19.492], [2.409, 4.164, 15.488], [0.996, 7.458, 22.758], [6.248, 7.46, 22.761], [3.927, 3.987, 20.364], [4.775, 3.959, 24.145], [5.922, 5.709, 24.573], [7.47, 8.965, 20.921], [1.142, 9.052, 19.137], [0.722, 5.778, 17.245], [7.362, 2.21, 23.051], [3.48, 2.207, 24.515], [3.482, 5.71, 24.516], [0.675, 5.708, 24.571], [10.027, 7.458, 24.15], [4.724, 2.724, 16.197], [8.916, 7.494, 20.339], [3.524, 7.455, 22.56], [1.323, 5.124, 13.227], [0.619, 1.576, 14.645], [8.772, 3.957, 22.568], [7.362, 5.71, 23.053], [5.921, 9.211, 24.572], [3.47, 0.566, 20.353], [1.623, 0.529, 19.354], [8.71, 9.79, 15.266], [7.863, 5.703, 20.782], [10.437, 4.375, 19.623], [6.638, 0.432, 13.945], [0.553, 9.518, 15.02], [9.227, 3.095, 16.859], [6.257, 7.047, 11.934], [4.25, 8.827, 17.075], [2.576, 1.979, 16.172], [10.08, 4.357, 15.062], [5.643, 7.973, 19.093], [5.927, 2.069, 18.113], [6.692, 2.911, 12.96], [7.453, 5.362, 12.934], [4.548, 1.536, 12.677], [8.01, 7.632, 16.243], [0.789, 2.427, 17.461], [4.638, 4.871, 15.373], [2.778, 7.473, 18.791], [3.24, 9.543, 15.049]]}, "structure_after_r2SCAN": {"cell_angstrom": [10.5, 10.5, 30.0], "elements": "O O O Si O O Si O O Si Si Si O O Si Si O Si O Si O Si Si Si O O Si O Si O O O Si Si O O Si O O Si O O Si O O O O O O O O O O Si O Si Si O O Si O O O O O O O O Si O O O O Hf Hf O O O O O O O O Hf Hf O O Hf O O O Hf O O O O Hf Hf O O O O Hf O Hf O O O Hf O Hf Hf O O O O O Hf Hf Hf O O O Hf Hf O O Hf O Hf O O O Hf O Hf O O O O Hf O Hf O O O O O Pm Pm Pm Pm Pm O O Pm O O O Pm O Pm O O", "tags": "01101111001111000100001000001101110101111011110100001100111001111000101021211221222121121211111111222211122221221211122112212211122222112112221111111111111111111111", "positions_angstrom": [[9.99, 1.163, 5.624], [6.619, 0.847, 11.246], [5.232, 7.859, 13.916], [6.334, 0.602, 7.414], [10.289, 8.312, 9.577], [3.036, 7.04, 15.11], [7.95, 3.917, 12.24], [0.403, 0.375, 9.946], [8.33, 4.993, 8.116], [7.31, 4.896, 9.38], [10.316, 1.831, 9.526], [3.709, 7.549, 9.582], [8.624, 9.826, 10.858], [9.394, 3.208, 12.533], [10.016, 8.405, 8.004], [2.273, 7.023, 7.234], [2.165, 5.665, 6.336], [3.692, 8.223, 14.138], [5.89, 4.426, 8.7], [10.462, 2.546, 6.413], [2.137, 4.033, 8.405], [7.879, 7.685, 6.19], [3.3, 1.723, 11.839], [8.198, 4.75, 6.499], [9.816, 9.944, 7.504], [5.176, 10.099, 6.862], [4.969, 8.501, 7.084], [7.59, 0.715, 6.395], [6.271, 1.438, 12.709], [7.124, 6.316, 10.081], [8.616, 7.689, 7.628], [2.533, 0.32, 11.97], [2.909, 4.658, 12.426], [10.19, 9.556, 10.574], [2.608, 6.528, 8.759], [7.721, 3.904, 10.618], [9.007, 10.452, 6.178], [3.259, 2.267, 10.301], [4.277, 6.83, 10.844], [7.717, 0.492, 10.146], [2.743, 8.311, 12.816], [3.49, 7.952, 6.639], [6.415, 9.634, 19.622], [0.599, 9.182, 11.867], [8.736, 1.708, 9.824], [5.293, 4.505, 18.358], [8.546, 9.016, 5.427], [4.325, 5.05, 13.041], [6.987, 0.029, 8.779], [0.841, 7.789, 7.283], [8.214, 6.169, 5.657], [1.482, 3.083, 6.052], [7.704, 1.7, 16.132], [7.504, 0.284, 15.363], [6.249, 7.796, 6.346], [5.566, 3.624, 7.301], [2.208, 3.495, 9.9], [6.616, 9.666, 16.182], [0.718, 2.93, 10.334], [2.477, 4.132, 6.82], [10.492, 2.224, 7.996], [2.558, 2.957, 12.69], [2.779, 8.831, 10.168], [10.356, 7.552, 14.963], [5.083, 9.816, 20.531], [5.664, 2.043, 7.614], [4.088, 3.887, 6.673], [4.992, 8.235, 8.672], [2.241, 9.262, 11.619], [6.736, 4.058, 6.253], [2.665, 4.715, 10.837], [9.41, 3.754, 6.069], [3.726, 0.778, 22.3], [8.889, 0.976, 20.147], [2.314, 6.035, 22.785], [7.108, 0.403, 18.924], [2.579, 9.43, 20.6], [8.934, 2.536, 24.264], [8.936, 9.532, 24.265], [8.365, 7.466, 18.253], [1.199, 0.785, 22.499], [6.45, 4.286, 22.5], [0.877, 9.536, 24.311], [6.633, 6.024, 18.563], [10.23, 0.784, 23.892], [0.491, 7.531, 19.603], [2.745, 6.11, 20.63], [2.315, 9.535, 22.785], [2.652, 4.222, 18.73], [8.935, 6.036, 24.267], [4.298, 0.507, 18.068], [8.883, 4.042, 20.149], [4.946, 2.431, 19.95], [9.35, 2.236, 18.677], [7.948, 4.434, 18.272], [6.272, 6.504, 16.621], [4.09, 7.802, 20.26], [0.534, 3.325, 13.546], [8.978, 7.779, 22.307], [3.685, 9.532, 24.258], [8.978, 0.78, 22.308], [0.876, 2.536, 24.312], [1.172, 6.002, 15.137], [2.588, 2.632, 20.713], [1.596, 5.989, 18.844], [6.451, 0.787, 22.499], [3.725, 4.282, 22.301], [1.197, 4.285, 22.497], [4.978, 7.785, 23.886], [1.364, 9.664, 16.949], [7.566, 9.536, 22.792], [2.313, 2.536, 22.784], [9.948, 9.794, 19.588], [6.124, 2.535, 24.313], [5.266, 6.139, 20.206], [7.619, 2.547, 20.693], [10.264, 2.446, 20.812], [4.978, 0.784, 23.885], [10.23, 4.284, 23.891], [1.069, 2.768, 19.271], [2.51, 4.266, 15.345], [1.2, 7.784, 22.498], [6.451, 7.786, 22.501], [4.126, 4.291, 20.1], [4.978, 4.284, 23.886], [6.125, 6.034, 24.314], [7.663, 9.284, 20.652], [1.321, 9.391, 18.889], [0.91, 6.049, 17.048], [7.565, 2.536, 22.791], [3.683, 2.533, 24.255], [3.685, 6.036, 24.256], [0.878, 6.034, 24.311], [10.23, 7.784, 23.89], [4.818, 2.887, 16.07], [9.106, 7.818, 20.059], [3.727, 7.78, 22.3], [1.53, 5.203, 13.099], [0.854, 1.641, 14.542], [8.975, 4.283, 22.308], [7.565, 6.036, 22.793], [6.124, 9.537, 24.312], [3.665, 0.878, 20.101], [1.839, 0.862, 19.094], [8.915, 9.968, 15.189], [8.048, 6.015, 20.498], [10.655, 4.712, 19.466], [6.789, 0.487, 13.899], [0.701, 9.702, 14.842], [9.335, 3.263, 16.67], [6.096, 6.672, 12.008], [4.46, 9.082, 16.902], [2.673, 2.136, 16.08], [10.248, 4.472, 14.937], [5.851, 8.292, 18.836], [6.03, 2.321, 17.881], [6.845, 2.909, 12.907], [7.66, 5.317, 12.957], [4.659, 1.534, 12.655], [8.178, 7.838, 16.016], [0.916, 2.755, 17.264], [4.652, 5.014, 15.381], [3.0, 7.826, 18.521], [3.381, 9.621, 14.94]]}, "notes_on_the_results": {"known_limit": "Where our DFT code holds a lanthanide's 4f shell in the core, it uses pslibrary's PAW files with an added f projector. That projector was set by agreement with VASP, so a repeat in VASP isn't wholly independent. "}, "run_times": ["melt and quench of 2 cells with the learned potential PET-MAD, 64 runs (164 atoms): 2,072 to 5,028 s each on 4 vCPUs (AMD EPYC, Intel Xeon).", "r²SCAN relaxation in our DFT code, 128 runs (164 atoms): 156 to 1,005 s each on 16 vCPUs (AMD EPYC, Intel Xeon).", "HSE06 single point in our DFT code, 4 runs (164 atoms): 430 to 716 s each on 16 vCPUs (AMD EPYC, Intel Xeon)."]}